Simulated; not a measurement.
{"material": "Ir(001) on RuO₂(100) (rutile structure)", "family": "metal films on metallic oxides", "design": {"metal": "Ir(001)", "substrate": "RuO2(100)"}, "interface": "Ir(001) on RuO₂(100) (rutile structure)", "metal_structure": "fcc", "model": "A clean film on a clean face, at 0 K. It is strained to a common cell with at least six of its atoms to a layer, and never to a smaller one or a multiple of that, even where the two lattices match, so it usually meets the face at many different sites. The work of adhesion is the work to part them, or twice the metal's surface energy if that is less. The contact angle follows from it by the Young–Dupré equation.", "method": "r²SCAN+rVV10 with PAW at 450 eV, in the DFT code. The learned potential PET-MAD searched for the face's reconstruction and the film's placing, and DFT relaxed the lowest that it found, with the ceramic's lower half held and the film's outer layers rigid. There is no dipole correction. Each material's crystal and surface energy, and an insulator's band edges, were calculated once beforehand, and aren't among this design's timed runs.", "check_against_measurements": {"summary": "No measurement of wetting was found for these crystals, so the values are unchecked. On insulating oxides and halides, the same method's changes were 0.73 J/m² off, against 0.84 for predicting none.", "properties": {}}, "caution": "Some of these results are doubtful; see the notes after them.", "work_of_adhesion_J_per_m2": 2.87, "work_to_part_J_per_m2": 2.87, "work_to_part_before_sides_relax_J_per_m2": 4.14, "work_to_part_by_PET_MAD_J_per_m2": 2.11, "given_back_as_sides_relax_J_per_m2": {"film": 0.2, "ceramic": 1.07}, "contact_angle_degrees": 101, "metal_surface_energy_J_per_m2": 3.55, "ceramic_surface_energy_mean_of_both_faces_J_per_m2": 2.04, "first_layer_above_highest_ceramic_atom_angstrom": 1.47, "first_layer_to_nearest_ceramic_atom": {"Ir–O": {"least_angstrom": 1.9, "mean_angstrom": 2.21, "film_atoms": 11, "film_atoms_near_the_least": 9, "near_means_within_angstrom": 0.35}, "Ir–Ru": {"least_angstrom": 2.48, "mean_angstrom": 2.8, "film_atoms": 11, "film_atoms_near_the_least": 6, "near_means_within_angstrom": 0.35}}, "in_the_top_angstrom_of_a_cell_of_the_bare_face": "1 O and 1 Ru", "area_angstrom2": 83.2, "film_principal_strains": [0.0398, -0.0106], "angle_as_laid_between_film_shortest_in_plane_bond_and_face_shortest_repeat_degrees": 25.6, "k_mesh": [4, 2, 1], "crystals": ["RuO₂ is indexed in P42/mnm, with a = 4.467 Å, c = 3.104 Å, as DFT relaxed it. It started from the Crystallography Open Database's entry 9007541, which PET-MAD relaxed first."], "structure_relaxed_by_PET_MAD": {"cell_angstrom": [[0.0, -6.208, 0.0], [13.401, -3.104, 0.0], [0.0, 0.0, 26.79]], "elements": ["O", "O", "O", "O", "O", "O", "Ru", "Ru", "Ru", "Ru", "Ru", "Ru", "O", "O", "O", "O", "O", "O", "O", "O", "O", "O", "O", "O", "Ru", "Ru", "Ru", "Ru", "Ru", "Ru", "O", "O", "O", "O", "O", "O", "O", "O", "O", "O", "O", "O", "Ru", "Ru", "Ru", "Ru", "Ru", "Ru", "O", "O", "O", "O", "O", "O", "O", "O", "O", "O", "O", "O", "Ru", "Ru", "Ru", "Ru", "Ru", "Ru", "O", "O", "O", "O", "O", "O", "Ir", "Ir", "Ir", "Ir", "Ir", "Ir", "Ir", "Ir", "Ir", "Ir", "Ir", "Ir", "Ir", "Ir", "Ir", "Ir", "Ir", "Ir", "Ir", "Ir", "Ir", "Ir", "Ir", "Ir", "Ir", "Ir", "Ir", "Ir", "Ir", "Ir", "Ir", "Ir", "Ir", "Ir", "Ir", "Ir", "Ir", "Ir", "Ir", "Ir", "Ir", "Ir", "Ir", "Ir"], "positions_angstrom": [[6.082, -6.206, 5.5], [1.615, -6.206, 5.5], [6.082, -3.102, 5.5], [1.615, -3.102, 5.5], [10.549, -6.206, 5.5], [10.549, -3.102, 5.5], [6.626, -4.654, 6.453], [2.159, -4.654, 6.453], [6.626, -1.551, 6.453], [2.159, -1.551, 6.453], [11.093, -4.654, 6.453], [11.093, -7.758, 6.453], [7.607, -6.207, 7.292], [3.14, -6.207, 7.292], [7.607, -3.103, 7.292], [3.14, -3.103, 7.292], [12.074, -6.207, 7.292], [12.074, -3.103, 7.292], [5.336, -4.655, 7.823], [0.869, -4.655, 7.823], [5.336, -1.552, 7.823], [0.869, -1.552, 7.823], [9.803, -4.655, 7.823], [9.803, -7.759, 7.823], [8.934, -6.207, 8.686], [4.467, -6.207, 8.686], [8.934, -3.104, 8.686], [4.467, -3.104, 8.686], [0.0, -3.104, 8.686], [0.0, -6.207, 8.686], [8.065, -4.656, 9.564], [3.598, -4.656, 9.564], [8.065, -7.76, 9.564], [3.598, -1.552, 9.564], [12.532, -4.656, 9.564], [12.532, -7.76, 9.564], [5.81, -6.21, 10.095], [1.353, -6.245, 10.102], [5.815, -3.115, 10.087], [1.352, -3.132, 10.105], [10.276, -6.18, 10.116], [10.28, -3.066, 10.109], [6.705, -4.653, 10.958], [2.261, -4.706, 10.96], [6.71, -1.573, 10.944], [2.255, -1.585, 10.975], [11.184, -4.616, 10.969], [11.178, -7.711, 10.987], [7.605, -6.196, 11.747], [3.206, -6.256, 11.759], [7.64, -3.062, 11.749], [3.145, -3.167, 11.774], [12.108, -6.169, 11.782], [12.099, -3.09, 11.76], [5.413, -4.741, 12.417], [0.959, -4.701, 12.42], [5.392, -1.703, 12.395], [0.973, -1.592, 12.445], [9.863, -4.496, 12.447], [9.866, -7.611, 12.473], [8.884, -6.011, 13.174], [4.553, -6.375, 13.225], [8.927, -2.932, 13.284], [4.424, -3.232, 13.204], [13.47, -6.257, 13.252], [13.418, -3.139, 13.181], [7.796, -4.463, 13.827], [3.478, -4.926, 14.066], [7.732, -7.518, 14.078], [3.369, -1.632, 13.882], [12.331, -4.772, 14.095], [12.349, -7.799, 13.807], [3.697, -8.652, 15.632], [2.169, -5.824, 15.396], [1.13, -9.665, 15.591], [7.281, -10.161, 15.63], [6.07, -7.48, 15.491], [4.87, -11.221, 15.525], [10.867, -11.474, 15.508], [9.751, -9.005, 15.608], [8.635, -12.735, 15.602], [13.481, -10.295, 15.582], [12.132, -13.998, 15.708], [3.022, -10.442, 17.48], [1.83, -7.88, 17.423], [0.602, -5.406, 17.489], [6.654, -11.89, 17.482], [5.482, -9.379, 17.452], [4.303, -6.858, 17.458], [10.34, -13.302, 17.493], [9.148, -10.835, 17.456], [7.903, -8.288, 17.464], [12.766, -12.145, 17.487], [11.552, -9.641, 17.501], [3.644, -8.655, 19.373], [2.426, -6.116, 19.373], [1.208, -9.784, 19.373], [7.299, -10.066, 19.373], [6.081, -7.526, 19.373], [4.862, -11.194, 19.373], [10.954, -11.477, 19.373], [9.736, -8.937, 19.373], [8.517, -12.605, 19.373], [13.39, -10.348, 19.373], [12.172, -14.016, 19.373], [3.035, -10.489, 21.29], [1.817, -7.95, 21.29], [0.599, -5.41, 21.29], [6.69, -11.9, 21.29], [5.472, -9.36, 21.29], [4.253, -6.821, 21.29], [10.345, -13.311, 21.29], [9.126, -10.771, 21.29], [7.908, -8.232, 21.29], [12.781, -12.182, 21.29], [11.563, -9.642, 21.29]]}, "structure_relaxed_by_DFT": {"cell_angstrom": [[0.0, -6.208, 0.0], [13.401, -3.104, 0.0], [0.0, 0.0, 26.79]], "elements": ["O", "O", "O", "O", "O", "O", "Ru", "Ru", "Ru", "Ru", "Ru", "Ru", "O", "O", "O", "O", "O", "O", "O", "O", "O", "O", "O", "O", "Ru", "Ru", "Ru", "Ru", "Ru", "Ru", "O", "O", "O", "O", "O", "O", "O", "O", "O", "O", "O", "O", "Ru", "Ru", "Ru", "Ru", "Ru", "Ru", "O", "O", "O", "O", "O", "O", "O", "O", "O", "O", "O", "O", "Ru", "Ru", "Ru", "Ru", "Ru", "Ru", "O", "O", "O", "O", "O", "O", "Ir", "Ir", "Ir", "Ir", "Ir", "Ir", "Ir", "Ir", "Ir", "Ir", "Ir", "Ir", "Ir", "Ir", "Ir", "Ir", "Ir", "Ir", "Ir", "Ir", "Ir", "Ir", "Ir", "Ir", "Ir", "Ir", "Ir", "Ir", "Ir", "Ir", "Ir", "Ir", "Ir", "Ir", "Ir", "Ir", "Ir", "Ir", "Ir", "Ir", "Ir", "Ir", "Ir", "Ir"], "positions_angstrom": [[6.082, -6.206, 5.5], [1.615, -6.206, 5.5], [6.082, -3.102, 5.5], [1.615, -3.102, 5.5], [10.549, -6.206, 5.5], [10.549, -3.102, 5.5], [6.626, -4.654, 6.453], [2.159, -4.654, 6.453], [6.626, -1.551, 6.453], [2.159, -1.551, 6.453], [11.093, -4.654, 6.453], [11.093, -7.758, 6.453], [7.607, -6.207, 7.292], [3.14, -6.207, 7.292], [7.607, -3.103, 7.292], [3.14, -3.103, 7.292], [12.074, -6.207, 7.292], [12.074, -3.103, 7.292], [5.336, -4.655, 7.823], [0.869, -4.655, 7.823], [5.336, -1.552, 7.823], [0.869, -1.552, 7.823], [9.803, -4.655, 7.823], [9.803, -7.759, 7.823], [8.934, -6.207, 8.686], [4.467, -6.207, 8.686], [8.934, -3.104, 8.686], [4.467, -3.104, 8.686], [0.0, -3.104, 8.686], [0.0, -6.207, 8.686], [8.065, -4.656, 9.564], [3.598, -4.656, 9.564], [8.065, -7.76, 9.564], [3.598, -1.552, 9.564], [12.532, -4.656, 9.564], [12.532, -7.76, 9.564], [5.804, -6.208, 10.065], [1.351, -6.241, 10.09], [5.811, -3.112, 10.059], [1.349, -3.13, 10.094], [10.268, -6.177, 10.094], [10.278, -3.069, 10.084], [6.685, -4.649, 10.925], [2.253, -4.702, 10.948], [6.693, -1.569, 10.912], [2.242, -1.584, 10.96], [11.172, -4.62, 10.948], [11.16, -7.719, 10.96], [7.583, -6.198, 11.71], [3.192, -6.25, 11.74], [7.605, -3.068, 11.707], [3.15, -3.168, 11.763], [12.084, -6.169, 11.747], [12.096, -3.092, 11.728], [5.418, -4.729, 12.378], [0.959, -4.695, 12.39], [5.405, -1.692, 12.352], [0.966, -1.594, 12.423], [9.862, -4.499, 12.407], [9.848, -7.64, 12.413], [8.875, -6.011, 13.111], [4.544, -6.364, 13.172], [8.888, -2.915, 13.232], [4.455, -3.224, 13.181], [13.447, -6.242, 13.201], [13.398, -3.112, 13.151], [7.767, -4.48, 13.728], [3.452, -4.943, 14.021], [7.709, -7.508, 14.004], [3.351, -1.612, 13.798], [12.288, -4.759, 14.034], [12.253, -7.764, 13.692], [3.674, -8.644, 15.544], [2.206, -5.891, 15.374], [1.146, -9.689, 15.552], [7.278, -10.119, 15.508], [6.048, -7.477, 15.425], [4.856, -11.196, 15.473], [10.87, -11.481, 15.478], [9.76, -8.991, 15.573], [8.635, -12.729, 15.525], [13.484, -10.332, 15.519], [12.135, -13.999, 15.589], [3.005, -10.427, 17.382], [1.824, -7.888, 17.351], [0.597, -5.405, 17.39], [6.653, -11.869, 17.366], [5.488, -9.361, 17.36], [4.307, -6.862, 17.365], [10.357, -13.298, 17.394], [9.132, -10.821, 17.359], [7.906, -8.283, 17.377], [12.774, -12.158, 17.408], [11.556, -9.639, 17.398], [3.647, -8.652, 19.274], [2.429, -6.113, 19.274], [1.21, -9.781, 19.274], [7.302, -10.063, 19.274], [6.084, -7.524, 19.274], [4.865, -11.192, 19.274], [10.957, -11.474, 19.274], [9.738, -8.934, 19.274], [8.52, -12.602, 19.274], [13.393, -10.345, 19.274], [12.175, -14.013, 19.274], [3.038, -10.486, 21.191], [1.82, -7.947, 21.191], [0.601, -5.407, 21.191], [6.693, -11.897, 21.191], [5.474, -9.358, 21.191], [4.256, -6.818, 21.191], [10.348, -13.308, 21.191], [9.129, -10.768, 21.191], [7.911, -8.229, 21.191], [12.784, -12.179, 21.191], [11.566, -9.64, 21.191]]}, "notes_on_the_results": {"known_limit": "There is no Hubbard U, and no spin unless the metal is a magnet, so the oxide's metal ions at the cut face may be poorly described. "}, "run_times": ["search of a film's placings with PET-MAD (116 atoms): 82 s on 16 vCPUs (Intel Xeon).", "r²SCAN+rVV10 relaxation of a slab, 5 runs (44 to 116 atoms): 47 to 517 s each on 16 vCPUs (AMD EPYC)."]}